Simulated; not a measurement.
{"formula": "TiNb3C2As2", "space_group": "P3m1", "property": "electric field gradients and quadrupole couplings", "method": {"name": "r²SCAN", "program": "dft", "known_error": "In our tests on 74 crystals, 83 quadrupole couplings of various elements lay typically 10% from the measured ones, and within 25% four times in five, though small ones can be far off."}, "notes": ["The gradients are for atoms at rest. Vzz is the tensor's principal value of largest size. A coupling is the size of eQVzz/h, for the isotope's tabulated quadrupole moment Q (Stone, IAEA, INDC(NDS)-0833, 2021). A site's number counts its element's sites in the structure's order."], "structure": {"cell": {"a": 3.31, "c": 11.867}, "sites": [["Ti", "1a", 0, 0, 0], ["Nb", "1a", 0, 0, 0.3067], ["Nb", "1b", "1/3", "2/3", 0.4991], ["Nb", "1b", "1/3", "2/3", 0.8115], ["C", "1c", "2/3", "1/3", 0.4032], ["C", "1c", "2/3", "1/3", 0.9099], ["As", "1a", 0, 0, 0.6558], ["As", "1b", "1/3", "2/3", 0.1515]], "relaxed_in": "r²SCAN", "starting_structure": "a calculated one from the Open Quantum Materials Database"}, "values": {"sites": {"Ti": {"Vzz_1e21_V_per_m2": 0.78, "asymmetry": 0.0, "isotope": "49Ti", "quadrupole_coupling_size_MHz": 4.68, "highest_NQR_line_MHz": 1.0}, "Nb1": {"Vzz_1e21_V_per_m2": -0.27, "asymmetry": 0.0, "isotope": "93Nb", "quadrupole_coupling_size_MHz": 2.13, "highest_NQR_line_MHz": 0.354}, "Nb2": {"Vzz_1e21_V_per_m2": 1.2, "asymmetry": 0.0, "isotope": "93Nb", "quadrupole_coupling_size_MHz": 9.27, "highest_NQR_line_MHz": 1.54}, "Nb3": {"Vzz_1e21_V_per_m2": 0.56, "asymmetry": 0.0, "isotope": "93Nb", "quadrupole_coupling_size_MHz": 4.31, "highest_NQR_line_MHz": 0.719}, "C1": {"Vzz_1e21_V_per_m2": 0.26, "asymmetry": 0.0}, "C2": {"Vzz_1e21_V_per_m2": 0.18, "asymmetry": 0.0}, "As1": {"Vzz_1e21_V_per_m2": -5.01, "asymmetry": 0.0, "Vzz_axis": "along c", "isotope": "75As", "quadrupole_coupling_size_MHz": 37.7, "highest_NQR_line_MHz": 18.8}, "As2": {"Vzz_1e21_V_per_m2": -6.3, "asymmetry": 0.0, "Vzz_axis": "along c", "isotope": "75As", "quadrupole_coupling_size_MHz": 47.4, "highest_NQR_line_MHz": 23.7}}}, "ground_state": {"method": "r²SCAN", "program": "dft", "energy_above_hull_meV_per_atom": 6, "magnetic_order": "none"}, "notes_on_the_results": {"notes": ["By Löwdin's projections, As1's p orbital along the axis of Vzz holds 1.28 electrons, and the two across it 1.19 each on average; As2's p orbital along the axis of Vzz holds 1.32 electrons, and the two across it 1.21 each on average. These counts move charge from anions to cations, so they compare only between sites with like neighbours, and to about 0.03 electron. In our tests an imbalance of under 0.2 electron followed the gradient poorly.", "At Ti, Nb1, Nb2, Nb3, C1 and C2, a coarser mesh of k-points may change the gradient by up to a quarter, or by 0.04 × 10²¹ V/m² where it is small."]}, "run_times": {"this_property": ["r²SCAN single point with electric field gradients (8 atoms, 4,116 k-points): 23 s on 16 vCPUs (AMD EPYC).", "r²SCAN single point with electric field gradients (8 atoms, 1,800 k-points): 59 s on 4 vCPUs (AMD EPYC).", "r²SCAN single point (8 atoms, 972 k-points): 36 s on 4 vCPUs (AMD EPYC).", "Together these used 12 vCPU-minutes."]}}